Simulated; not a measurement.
{"formula": "Fe7Co", "space_group": "Im-3m", "property": "phonon spectrum", "method": {"name": "harmonic phonons by finite displacements in r²SCAN", "program": "The DFT code for the forces and phonopy 4.13 for the interpolation, with our own scripts for the force constants and sums", "known_error": "In our tests on crystals that r²SCAN makes magnetic metals, the highest optical frequency at Γ, without any longitudinal shift, was typically 4% from the measured one and at worst 19% (12 crystals), but it gave a stable ferromagnet (hcp Co) a large imaginary mode in two programs."}, "notes": ["The force constants are from frozen waves at 5 distinct wavevectors, on a superlattice that is at least 11 Å across.", "The electrons are smeared by 0.15 eV, which weakens any anomaly that comes from the Fermi surface.", "The sums over the modes are given whether or not the crystal survives to each temperature, and leave out anharmonicity, thermal expansion, the electrons' part and the spins' part.", "The k-points can move a metal's low modes far: in our tests a denser mesh raised one by half in one metal, and made a large imaginary one real in another.", "An instability that the Fermi surface causes between the calculated wavevectors could be missed, as could a weak one to a uniform strain.", "The Debye temperature is that of a Debye spectrum with the same mean frequency, and can lie far from the usual one, which rests on the sound waves.", "The dispersion's lines are in the reciprocal axes of the conventional cell, and run from Γ up to the wave that doubles the primitive cell. A point with * is interpolated, which is least sure for the lowest branches, and can make a real mode imaginary.", "The remaining notes are on the crystal's structure and ground state.", "r²SCAN puts the magnetic metals Cr, Fe and Co too low in energy beside many of their compounds, so one that has been made can seem unstable, most of all where that element is among its competing phases.", "r²SCAN can give a metal moments that are too large, or that the real one lacks, and can choose the wrong order."], "values": {"has_imaginary_modes": false, "highest_frequency_cm-1": 315, "optical_frequencies_at_gamma_cm-1": [166, 166, 166, 174, 174, 174, 201, 233, 233, 233, 245, 245, 301, 301, 301, 314, 314, 314, 314, 314, 314], "frequencies_at_zone_boundary_cm-1": {"N": [110, 111, 139, 146, 183, 183, 183, 186, 222, 227, 228, 228, 230, 233, 238, 239, 250, 268, 283, 296, 300, 303, 309, 315], "H": [194, 194, 194, 197, 197, 197, 197, 197, 197, 201, 201, 201, 247, 247, 247, 248, 248, 248, 263, 263, 263, 263, 263, 271]}, "dispersion_cm-1": {"(ζ, 0, 0)": {"ζ = 0": [0, 0, 0, 166, 166, 166, 174, 174, 174, 201, 233, 233, 233, 245, 245, 301, 301, 301, 314, 314, 314, 314, 314, 314], "ζ = 1/4*": [50, 50, 80, 165, 171, 171, 180, 181, 181, 202, 229, 229, 232, 238, 240, 294, 294, 296, 308, 308, 309, 309, 309, 309], "ζ = 1/2": [100, 100, 157, 170, 180, 180, 189, 200, 200, 202, 218, 218, 221, 233, 235, 272, 272, 288, 292, 292, 293, 293, 296, 296], "ζ = 3/4*": [150, 150, 187, 189, 189, 195, 198, 204, 206, 206, 222, 224, 224, 239, 239, 241, 242, 271, 271, 273, 273, 276, 276, 284], "ζ = 1": [194, 194, 194, 197, 197, 197, 197, 197, 197, 201, 201, 201, 247, 247, 247, 248, 248, 248, 263, 263, 263, 263, 263, 271]}, "(ζ, ζ, 0)": {"ζ = 0": [0, 0, 0, 166, 166, 166, 174, 174, 174, 201, 233, 233, 233, 245, 245, 301, 301, 301, 314, 314, 314, 314, 314, 314], "ζ = 1/8*": [20, 35, 63, 164, 168, 169, 176, 177, 179, 201, 230, 232, 232, 242, 243, 296, 297, 299, 308, 311, 312, 312, 312, 314], "ζ = 1/4*": [47, 70, 124, 156, 175, 176, 181, 181, 193, 199, 221, 229, 230, 237, 242, 280, 288, 292, 292, 305, 306, 308, 310, 315], "ζ = 3/8*": [78, 106, 137, 176, 178, 181, 182, 183, 185, 211, 223, 229, 230, 233, 246, 258, 265, 275, 285, 299, 301, 304, 309, 315], "ζ = 1/2": [110, 111, 139, 146, 183, 183, 183, 186, 222, 227, 228, 228, 230, 233, 238, 239, 250, 268, 283, 296, 300, 303, 309, 315]}, "(ζ, ζ, ζ)": {"ζ = 0": [0, 0, 0, 166, 166, 166, 174, 174, 174, 201, 233, 233, 233, 245, 245, 301, 301, 301, 314, 314, 314, 314, 314, 314], "ζ = 1/4*": [73, 73, 151, 165, 167, 167, 188, 188, 193, 198, 211, 211, 238, 246, 246, 267, 286, 286, 294, 300, 300, 306, 310, 310], "ζ = 1/2": [160, 160, 160, 160, 160, 160, 162, 162, 205, 205, 205, 214, 257, 258, 258, 258, 278, 278, 278, 279, 279, 279, 293, 293], "ζ = 3/4*": [142, 142, 150, 166, 166, 171, 199, 215, 215, 216, 221, 221, 243, 243, 244, 248, 252, 252, 267, 267, 283, 294, 301, 301], "ζ = 1": [194, 194, 194, 197, 197, 197, 197, 197, 197, 201, 201, 201, 247, 247, 247, 248, 248, 248, 263, 263, 263, 263, 263, 271]}}, "density_of_states": {"bin_width_cm-1": 20, "percent_of_modes": [0, 0, 1, 1, 1, 2, 3, 5, 9, 13, 10, 12, 10, 8, 14, 11]}, "mean_frequency_cm-1": 225, "mean_frequency_by_element_cm-1": {"Fe": 225, "Co": 223}, "debye_temperature_of_the_mean_frequency_K": 431, "widest_gap_cm-1": 0, "zero_point_energy_meV_per_atom": 41.8, "vibrational_free_energy_meV_per_atom": {"50 K": 42, "100 K": 40, "200 K": 28, "298 K": 7, "600 K": -101, "1000 K": -302}, "vibrational_entropy_J_per_K_mol_atoms": {"50 K": 1.0, "100 K": 5.6, "200 K": 16.8, "298 K": 25.3, "600 K": 41.8, "1000 K": 54.3}, "isochoric_heat_capacity_J_per_K_mol_atoms": {"50 K": 2.8, "100 K": 11.5, "200 K": 20.0, "298 K": 22.5, "600 K": 24.3, "1000 K": 24.7}, "isochoric_specific_heat_at_298_K_J_per_g_K": 0.4, "mean_on_site_force_constant_N_per_m": {"Fe": 179, "Co": 182}, "rms_displacement_along_one_axis_at_298_K_Å": {"Fe": 0.066, "Co": 0.064}, "rms_displacement_along_one_axis_at_0_K_Å": {"Fe": 0.039, "Co": 0.038}}, "structure": {"cell": {"a": 5.694}, "sites": [["Fe", "6b", 0, 0.5, 0.5], ["Fe", "8c", 0.25, 0.25, 0.25], ["Co", "2a", 0, 0, 0]], "relaxed_in": "r²SCAN", "starting_structure": "a calculated one from the Materials Project"}, "ground_state": {"method": "r²SCAN", "program": "dft", "energy_above_hull_meV_per_atom": 8, "magnetic_order": "ferromagnetic"}, "notes_on_the_results": {"notes": ["The zone's boundary is listed only where a wave doubles the cell. The softest mode there has 80% of its kinetic energy on Fe and 20% on Co, and moves the atoms mostly across the wavevector. Fe moves furthest.", "The spectrum has no gap wider than 6 cm⁻¹.", "The forces are those of its calculated ferromagnetic order at 0 K."]}, "run_times": {"this_property": ["r²SCAN single point (8 atoms, 864 k-points, spin-polarised): 20 s on 4 vCPUs (AMD EPYC).", "r²SCAN single point, 14 runs (spin-polarised): from 43 s (8 atoms, 864 k-points) to 12 min (32 atoms, 216 k-points) on 16 vCPUs (AMD EPYC), summing to 60 min.", "phonopy, phonon spectrum and thermal properties from given force constants (8 atoms): 2 s on 4 vCPUs (Intel Xeon).", "phonopy, phonon density of states from given force constants (8 atoms): 1 s on 4 vCPUs (Intel Xeon).", "phonopy, phonon dispersion from given force constants (8 atoms): 1 s on 4 vCPUs (Intel Xeon).", "Together these used 16 vCPU-hours."]}}